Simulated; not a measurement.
{"formula": "Cu2SiSe3", "space_group": "Cc", "property": "Pockels effect", "method": {"name": "r²SCAN perturbation theory for χ⁽²⁾, the Raman tensors, the Born charges and the vibrations at Γ, in a clamped cell at 0 K and at low optical frequency", "program": "The DFT code, with our own scripts for combining those by Veithen, Gonze and Ghosez's formula", "known_error": "The error of these figures isn't known, since our tests against measurement counted no such run."}, "notes": ["The remaining notes are on the crystal's structure and ground state.", "r²SCAN puts Cu's and Ag's filled d levels too high, so such a compound's gap is typically 0.6 to 1.1 eV too narrow, and can close."], "caution": "Some of these results are doubtful; see the notes after them.", "structure": {"cell": {"a": 6.676, "b": 11.729, "c": 6.681, "beta": 108.48}, "sites": [["Cu", "4a", 0, 0.0869, 0], ["Cu", "4a", 0.0093, 0.2549, 0.5022], ["Si", "4a", 0.0264, 0.4152, 0.0232], ["Se", "4a", 0.383, 0.4153, 0.1219], ["Se", "4a", 0.3877, 0.0786, 0.1438], ["Se", "4a", 0.388, 0.2417, 0.6259]], "relaxed_in": "r²SCAN", "starting_structure": "a calculated one from the Materials Project"}, "values": {"largest_r_pm_per_V": null, "largest_n3r_pm_per_V": null, "largest_n3r_over_the_permittivity_along_the_field_pm_per_V": null}, "ground_state": {"method": "r²SCAN", "program": "dft", "energy_above_hull_meV_per_atom": 19, "magnetic_order": "none"}, "notes_on_the_results": {"notes": ["This run failed a check, so its figures are only in these notes, as calculated, and aren't given as values. In r²SCAN the least direct gap is only 0.68 eV, which is too small for us to rely on a response of third order. The program's own bound on the numerical error of its third-order response, in r²SCAN, stayed over a quarter of the largest entry on the meshes that were tried.", "The electrons' response keeps r²SCAN's own gap, which is about 0.7 eV on its k-mesh, though a mesh can miss the band edges. The cell is clamped, as above its acoustic resonances, so the part that a piezoelectric strain adds is left out.", "r in pm/V, with its electrons' and its ions' parts in brackets, and x along a, y along b and z normal to both: r₂₁ = +4.72 (+3.99, +0.73), r₆₂ = +4.50 (+4.00, +0.50), r₄₂ = −4.38 (−3.89, −0.50), r₂₃ = −4.25 (−4.38, +0.12), r₁₁ = −3.01 (−2.40, −0.61), r₅₁ = −2.88 (−2.36, −0.52), and the other independent entries are smaller.", "The largest coefficient for any polarisation of the light and direction of the field is 7.83 pm/V, for light polarised at θ = 63° from z and φ = 118° from x, and a field at θ = 65° from z and φ = 121° from x. The clamped permittivity along that field is 12.3.", "Of that coefficient, taken as positive, the electrons give +7.10 pm/V and the ions +0.73. The ions' largest part comes from the vibration at 187 cm⁻¹ (+0.24 pm/V, with its kinetic energy 74% on Se and 25% on Cu).", "The electrons' refractive index n at low frequency is 3.107 for light polarised at θ = 76° from z and φ = 0° from x; 3.180 along b; 3.333 at θ = 14° from z and φ = 180° from x (x lies along a, and z is normal to a and b). A field E changes the refractive index n by −n³rE/2.", "The product n³r reaches 262 pm/V, for about the same light and field as r.", "The ratio of n³r to the clamped permittivity along the field reaches 21.7 pm/V, for light polarised at θ = 58° from z and φ = 119° from x, and a field at θ = 75° from z and φ = 121° from x. There n is 3.229, the clamped permittivity is 12.0, and r is 7.70 pm/V, of which the electrons give +6.88 pm/V and the ions +0.82. The ions' largest parts come from the vibrations at 187 cm⁻¹ (+0.26 pm/V, with its kinetic energy 74% on Se and 25% on Cu) and 366 cm⁻¹ (+0.25 pm/V, with 82% on Si and 18% on Se).", "The k-points, the basis and the real-space grids leave an error of up to about 66% of the largest entry of χ⁽²⁾ or of the Raman tensors. That is the program's own bound, whose part from the k-points was 2 to 25 times the true error in our tests. Where copper's 3d shell is filled, it lies too high in r²SCAN, which tends to make the gap far too narrow, so the electrons' response may be several times too large."]}, "run_times": {"this_property": ["r²SCAN DFPT Raman tensors and χ⁽²⁾ with their ground state, 2 runs (12 atoms, 10×10×10 k-mesh for the field's response in a reduced basis): 78 min (4×4×4 k-mesh) and 1.9 h (5×5×5 k-mesh) on 32 vCPUs.", "r²SCAN DFPT Γ-point phonons, permittivity and Born charges with their ground state (12 atoms, 180 k-points): 57 min on 16 vCPUs (AMD EPYC).", "Together these used 118 vCPU-hours."]}}